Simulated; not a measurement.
{"formula": "Y2Zr3Si4", "space_group": "P2_1/c", "property": "electric field gradients and quadrupole couplings", "method": {"name": "r²SCAN", "program": "dft", "known_error": "In our tests on 74 crystals, 83 quadrupole couplings of various elements lay typically 10% from the measured ones, and within 25% four times in five, though small ones can be far off."}, "notes": ["The gradients are for atoms at rest. Vzz is the tensor's principal value of largest size. A coupling is the size of eQVzz/h, for the isotope's tabulated quadrupole moment Q (Stone, IAEA, INDC(NDS)-0833, 2021). A site's number counts its element's sites in the structure's order."], "caution": "Some of these results are doubtful; see the notes after them.", "values": {"sites": {"Y": {"Vzz_1e21_V_per_m2": 4.16, "asymmetry": 0.5}, "Zr1": {"Vzz_1e21_V_per_m2": 5.03, "asymmetry": 0.24, "Vzz_axis": "at 87° to its shortest bond (to Si)", "isotope": "91Zr", "quadrupole_coupling_size_MHz": 21.4, "highest_NQR_line_MHz": 6.35}, "Zr2": {"Vzz_1e21_V_per_m2": 2.84, "asymmetry": 0.92, "Vzz_axis": "at 46° to its shortest bond (to Si)", "isotope": "91Zr", "quadrupole_coupling_size_MHz": 12.1, "highest_NQR_line_MHz": 3.23}, "Si1": {"Vzz_1e21_V_per_m2": 2.69, "asymmetry": 0.6}, "Si2": {"Vzz_1e21_V_per_m2": 2.66, "asymmetry": 0.99}}}, "structure": {"cell": {"a": 7.324, "b": 7.332, "c": 7.116, "beta": 107.92}, "sites": [["Y", "4e", 0.3068, 0.1729, 0.4246], ["Zr", "2a", 0, 0, 0], ["Zr", "4e", 0.2473, 0.6809, 0.2503], ["Si", "4e", 0.0074, 0.1216, 0.6267], ["Si", "4e", 0.4184, 0.5317, 0.6275]], "relaxed_in": "r²SCAN", "starting_structure": "a calculated one from the Alexandria database"}, "ground_state": {"method": "r²SCAN", "program": "dft", "energy_above_hull_meV_per_atom": 0, "magnetic_order": "none"}, "notes_on_the_results": {"notes": ["At Y, Si1 and Si2, a coarser mesh of k-points may change the gradient by up to a quarter, or by 0.04 × 10²¹ V/m² where it is small.", "Where the asymmetry is near 1, Vzz's sign and axis say little."]}, "run_times": {"this_property": ["r²SCAN single point with electric field gradients, 2 runs (18 atoms): 17 s (240 k-points) and 30 s (540 k-points) on 16 vCPUs (AMD EPYC)."]}}